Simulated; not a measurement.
{"formula": "Y2CoFeO6", "space_group": "C2/m", "property": "band gap", "method": {"name": "HSE06, without phonons or spin–orbit coupling", "program": "dft", "known_error": "In our tests on 44 magnetic insulators of 3d metals, HSE06 missed the measured gap, mostly an edge of absorption, by 0.7 eV on average, and was usually too wide."}, "notes": ["Those differ slightly, which adds to the error of any difference between the runs, and can by itself fail a check.", "The least direct gap is taken within one spin.", "If this gap lies between the filled and the empty d levels of Co, HSE06 may overstate it, since in pyrite it sets such levels over 1 eV farther apart than GW does (Zhang and Jiang, 2021, Front. Chem. 9, 747972).", "Excitations within a partly filled d shell can absorb light far below this gap.", "Coordinates of k are in the reciprocal axes of the conventional cell.", "The remaining notes are on the crystal's structure and ground state.", "r²SCAN+U can choose the wrong magnetic order, or give one to a crystal that really has none."], "structure": {"cell": {"a": 9.249, "b": 5.297, "c": 5.357, "beta": 124.52}, "sites": [["Y", "4i", 0.2523, 0, 0.7722], ["Co", "2a", 0, 0, 0], ["Fe", "2d", 0, 0.5, 0.5], ["O", "4i", 0.2452, 0, 0.3504], ["O", "8j", 0.0604, 0.2468, 0.8158]], "relaxed_in": "r²SCAN+U (U = 2.3 eV on Co and 2.5 eV on Fe)", "starting_structure": "a calculated one from the Alexandria database"}, "values": {"band_gap_eV": 2.76, "gap_type": "between opposite spins", "valence_top_at": "zone-boundary point k = (1, 0, −0.5)", "conduction_bottom_at": "Γ", "least_direct_gap_eV": 3.46, "least_direct_gap_at": "Γ", "sizes_of_the_largest_moments_within_atomic_spheres_μB": {"Fe": 3.97, "Co": 0.13}}, "ground_state": {"method": "r²SCAN+U", "program": "dft", "energy_above_hull_meV_per_atom": 49, "band_gap_eV": 1.86, "magnetic_order": "ferromagnetic"}, "notes_on_the_results": {"notes": ["The valence top is in the majority spin, and the conduction bottom in the other.", "The remaining notes are on the crystal's structure and ground state.", "The crystal's relaxation began in space group R-3 with 10 atoms in the primitive cell, and didn't keep that symmetry.", "Another structure of this formula, one built by analogy with a form of Sm₂CoFeO₆, in space group P2_1/c, lies 33 meV per atom below the crystal."]}, "run_times": {"this_property": ["HSE06 single point (10 atoms, 4×4×4 k-mesh, spin-polarised): 56 s on 16 vCPUs (Intel Xeon).", "PBEsol+U single point (10 atoms, 3×3×3 k-mesh, spin-polarised): 12 s on 4 vCPUs (Intel Xeon).", "PBEsol+U single point (10 atoms, 3×3×3 k-mesh, spin-polarised): 12 s on 16 vCPUs (Intel Xeon).", "PBEsol+U search for the lowest filling of the orbitals (10 atoms, 3×3×3 k-mesh, spin-polarised, light settings): 11 s on 4 vCPUs (Intel Xeon).", "HSE06 single point (10 atoms, 4×4×4 k-mesh, spin-polarised): 2.8 min on 16 vCPUs (Intel Xeon).", "Together these used 65 vCPU-minutes."]}}